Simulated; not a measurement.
{"film": "amorphous In–Zn oxide (In:Zn = 1:1)", "defect": "an oxygen vacancy", "series": "Oxygen vacancies in amorphous In–Zn oxide (In:Zn = 1:1), from site to site", "method": "Plane-wave PAW DFT in our DFT code, at the one k-point (¼, ¼, ¼) and at the film's own fixed lattice. r²SCAN found the structures, with the middle of a smooth cutoff at 330 eV in the searches and then at 540 eV. HSE06, DD-PBE0 and HISS are single points at those structures, at 510 eV. DD-PBE0 has 1/ε∞ = 0.248 of exact exchange, by the film's calculated ε∞, and HISS is a double range-separated hybrid. An even number of electrons was relaxed without spin, and then tested for a lower magnetic state in r²SCAN, but in the hybrids only at saddles with a narrow gap. \"HSE06, relaxed\" is no single point, but has each structure converged again in HSE06. At each charge DFT relaxed starting structures about the site, and for a full shell that stayed there a learned potential proposed more. The lowest form at the site was taken, which needn't be the lowest in the cell. Where hops were searched, it then settled, step by step, into any lower minimum that it reaches with its electrons kept, either over less than 0.2 eV or, if that minimum is no hop away, by a way no higher than its lowest hop. Values are for the settled form unless they say otherwise. A vacancy lies at that O site of the perfect film which is left over when all O are matched to those by the least movement, so it can move while trapped electrons stay on some of the same metals. An ionised one often settles at another site, and its main level then includes that move. Annealing, which wasn't done, would let an ionised one find lower sites and the glass close up further about it, and so raise its levels. A formation energy has the Fermi level at the conduction edge, counts O from ½O₂ and H from ½H₂ at rest, and has Kumagai and Oba's correction for a charge's images. A level (q/q′) is the Fermi level at which those charges tie. Levels are counted from the same method's conduction edge in the perfect cell, with its atoms at rest, so a negative one is in the gap and a positive one in the band. That edge is at Γ, from a 2×2×2 mesh. Electrons that spread over more than a quarter of the atoms are the band's, and give no value. Atoms' shares and charges, lengths and harmonic wavenumbers are r²SCAN's. A free energy adds the ideal gas and three modes for each atom that comes or goes, and no other change in the film's vibrations or edges. To see whether the glass itself had relaxed, each full shell's form was undone, with any missing O put back in the best of up to 25 holes. A form one hop away wasn't, and may include such a gain. It's the end of one of the lowest few hops, and others may end lower. In, Ga and Zn count as bonded to O within 2.65, 2.35 and 2.5 Å, and to H within 2.45, 2.2 and 2.25. A bond to O is broken or made if it passes that by 0.15 Å on both sides. Coordinates are in Å from the O, the vacant site, the H or the middle of two H.", "film's_making": "The film is modelled by 7 cubic, periodic and stoichiometric cells of 162 atoms, with no surface and no hydrogen of their own. A learned potential cooled each from a melt, at 10 K/ps from 1,900 to 700 K, at no pressure. 5 more of this film's cells were dropped for beginning to crystallise. r²SCAN relaxed the cells to zero pressure, though a cube keeps a shear stress of about 1 GPa, and aged them: it put a vacancy (neutral, and +2) or a proton at each O, or a hydride beside each metal atom, relaxed, undid that and relaxed again, and kept any form that was over 0.04 eV lower with no O–O or metal–metal bond. A wider search can still find lower ones. A sputtered or ALD film isn't made so, and its structure may differ.", "known_errors": "At 34 sites r²SCAN's search was repeated with twice the effort and another seed. Of their 60 forms, 49 kept their energy within 0.05 eV. Seven came out lower, by up to 0.4 eV (about 30% of r²SCAN's gap), and four higher, by up to 0.75. Forms in five compositions were relaxed again in cells eight times as large, in r²SCAN at the lower cutoff and with no new search. Some bare vacancies then gave their electrons to the band, and fell by 0.4 to 1.5 eV (30% of r²SCAN's gap or more), so the small cell can hold forms that a film wouldn't. They were all three neutral ones whose filled level lay within 0.3 eV of the conduction edge, three of 13 from there to 0.7, and seven of nine at +1 within 0.6, but none of 13 deeper forms. With electrons kept at the defect, 39 levels moved by 0.05 eV (root mean square; 4% of that gap), and 81 formation energies by 0.06, but 20 others, in which more than five atoms move over 0.5 Å, by 0.18 (15%). At the same structures, 16 r²SCAN levels differed in VASP by 0.04 eV, and 40 formation energies by 0.07 (root mean squares; 3 and 5% of the gap). From each method's conduction edge, 29 levels lay on average 0.57 eV higher in r²SCAN than in the RPA with G₀W₀'s edge, and 0.40 higher in HSE06 (19 and 14% of G₀W₀'s gap). DD-PBE0's and HISS's differed from the RPA's by 2 and 5% of it (root mean squares), though their gaps are 17% wider. Where the ionised vacancy barely stays at its site, how far it settles depends on the search. ", "lab_check": "We found no measured thermodynamic level or formation energy of this defect in an amorphous film, so those and their trends with composition are unchecked. In crystalline ZnO, each method makes the vacancy deep, with no stable +1 charge, as is observed. Its filled level's depth there was 32% (1.0 eV) less than its absorption peak's energy in HSE06, which misses our bar of 0.8 eV, and 9 to 11% less in DD-PBE0 and HISS. With no bar set, 53 neutral vacancies' filled levels in amorphous InGaZnO₄ were compared with the mean optical depths of states in two sorts of transistor, which were put down to vacancies only by comparison with DFT. On average HSE06's were 17 and 31% too shallow, DD-PBE0's 36 and 13% too deep, and HISS's within 15%. HSE06's gap of amorphous InGaZnO₄ is 21% under measured ones, and DD-PBE0's and HISS's are 8 to 9% over.", "cell": {"atoms": "In36 Zn36 O90", "side_Å": 12.82, "film's_density_g/cm³": 6.32}, "site": "cell 1, site 74 (In2Zn), an O that was chosen at random, apart from its cell's others", "that_O_in_the_perfect_film": {"its_metals_(and_how_many_O_each_has)": "Zn at 1.96 Å (4 O), In at 2.02 Å (5 O), In at 2.14 Å (6 O)", "Bader_charge_e": -1.28, "electron's_potential_energy_over_the_mean_at_O_eV": 0.35, "atoms_within_3.5_Å_xyz": "O 0.00 0.00 0.00; Zn -1.53 0.22 -1.21; In 0.06 0.86 1.82; In 1.43 -0.34 -1.56; O -0.14 0.48 -2.73; O -0.02 -2.17 -2.01; In 0.38 -2.98 -0.12; O -2.17 0.83 1.97; O 2.32 -1.99 -0.43; O 0.07 -2.64 1.82; O -2.87 -1.14 -0.91; O 2.81 1.16 -1.28; O 2.20 1.71 1.90"}, "cell's_gap_eV": {"r²SCAN": 1.0, "HSE06": 2.09, "DD-PBE0": 2.76, "HISS": 2.97, "HSE06, relaxed": 2.17}, "calculated_static_permittivity_in_the_correction": 14.6, "charges": [{"charge": "+2", "starting_structures": "27, of which 2 went to another place or bonding", "has_settled_at_another_O_site": {"its_metals_(and_how_many_O_each_has)": "Zn at 2.05 Å (5 O), In at 2.07 Å (5 O), In at 2.14 Å (6 O)", "Bader_charge_e": -1.28, "electron's_potential_energy_over_the_mean_at_O_eV": 0.36}, "from_the_chosen_site_Å": 7.87, "film's_change": {"furthest_move": "O by 2.90 Å", "move_over_0.5_Å": "3 O", "bonds_broken": "3 In–O and 2 Zn–O", "bonds_made": "4 In–O and 2 Zn–O"}, "atoms_within_3.5_Å_xyz": "O 0.20 -1.42 -0.83; In -1.04 0.33 -1.78; Zn 0.98 -1.71 0.97; In 1.34 1.65 0.96; O 1.16 -0.22 2.23; O 2.25 0.99 -0.77; O -1.87 2.03 -0.56; O -2.68 -0.62 -0.80; Zn -0.70 0.36 2.76; In -1.92 -2.16 0.38; O -2.20 -0.53 1.93; In 2.15 -0.72 -1.98; O -0.44 2.25 1.97; Zn -2.96 0.79 0.63; O 0.61 0.31 -3.09; O -0.41 -2.90 1.69", "formation_energy_eV": {"r²SCAN": 2.27, "HSE06": 2.43, "DD-PBE0": 3.03, "HISS": 3.4, "HSE06, relaxed": 2.48}, "of_which_the_images'_correction_in_r²SCAN_eV": 0.41, "formation_energy_at_the_chosen_site,_before_it_settles_eV": {"r²SCAN": 2.74, "HSE06": 2.81, "DD-PBE0": 3.41, "HISS": 3.73, "HSE06, relaxed": 2.87}}, {"charge": "+1", "starting_structures": "5, of which 2 gave electrons to the conduction band", "trapped_electrons": {"of_the_highest_filled_level": "In with 4 O has 32% (and gains 0.49 e), Zn with 4 O has 4% (and gains 0.05 e)", "closest_of_those_metals": "In–Zn at 3.44 Å, against 3.48 in the perfect film"}, "film's_change": {"furthest_move": "O by 0.75 Å", "move_over_0.5_Å": "2 O", "bonds_broken": "1 In–O and 1 Zn–O", "bonds_made": "1 Zn–O"}, "trapped_electrons'_Kohn–Sham_level_eV": {"r²SCAN": -0.5, "HSE06": -1.01, "DD-PBE0": -1.65, "HISS": -1.56, "HSE06, relaxed": -0.98}, "formation_energy_eV": {"r²SCAN": 3.25, "HSE06": 3.34, "DD-PBE0": 3.65, "HISS": 4.14, "HSE06, relaxed": 3.4}, "of_which_the_images'_correction_in_r²SCAN_eV": 0.12}, {"charge": "0", "starting_structures": "34, of which 8 gave electrons to the conduction band", "trapped_electrons": {"of_the_highest_filled_level": "In with 3 O has 32% (and gains 0.91 e), Zn with 4 O has 5% (and gains 0.07 e)", "closest_of_those_metals": "In–Zn at 3.20 Å, against 3.48 in the perfect film"}, "film's_change": {"furthest_move": "O by 0.68 Å", "move_over_0.5_Å": "2 O", "bonds_broken": "1 In–O and 1 Zn–O", "bonds_made": "1 Zn–O"}, "atoms_within_3.5_Å_xyz": "In 0.24 0.79 1.53; Zn -1.55 0.59 -1.12; In 1.45 -0.39 -1.60; O -0.16 0.44 -2.63; O -2.57 -0.98 -0.75; O 0.05 -2.16 -1.94; O -1.06 2.62 -1.05; O 2.31 -1.97 -0.40; In 0.43 -3.10 -0.11; O 2.71 1.18 -1.25; O 0.11 -2.66 1.81; O -2.50 0.82 1.91; O -0.38 2.90 1.87", "trapped_electrons'_Kohn–Sham_level_eV": {"r²SCAN": -0.4, "HSE06": -0.92, "DD-PBE0": -1.55, "HISS": -1.36, "HSE06, relaxed": -1.01}, "formation_energy_eV": {"r²SCAN": 3.18, "HSE06": 3.04, "DD-PBE0": 3.05, "HISS": 3.52, "HSE06, relaxed": 3.05}, "a_lower_form_one_hop_away": {"hop": "the vacancy moves", "barrier_in_r²SCAN_eV": 1.17, "formation_energy_eV": {"r²SCAN": 3.08, "HSE06": 2.93, "DD-PBE0": 2.95, "HISS": 3.4, "HSE06, relaxed": 2.93}}}], "level_(+2/0)_from_the_conduction_edge_eV": {"r²SCAN": 0.45, "HSE06": 0.3, "DD-PBE0": 0.01, "HISS": 0.06, "HSE06, relaxed": 0.29}, "that_level_with_the_lower_forms_one_hop_away_eV": {"r²SCAN": 0.4, "HSE06": 0.25, "DD-PBE0": -0.04, "HISS": 0.0, "HSE06, relaxed": 0.22}, "stable_charge_at_the_conduction_edge,_before_any_hop": {"r²SCAN": "+2", "HSE06": "+2", "DD-PBE0": "+2", "HISS": "+2", "HSE06, relaxed": "+2"}, "those_methods_agree_on_it": true, "levels_with_every_charge_at_the_chosen_site_eV": {"(+2/0)": {"r²SCAN": 0.22, "HSE06": 0.12, "DD-PBE0": -0.18, "HISS": -0.1, "HSE06, relaxed": 0.09}, "(+2/+1)": {"r²SCAN": 0.51, "HSE06": 0.54, "DD-PBE0": 0.24, "HISS": 0.41, "HSE06, relaxed": 0.52}, "(+1/0)": {"r²SCAN": -0.07, "HSE06": -0.31, "DD-PBE0": -0.6, "HISS": -0.62, "HSE06, relaxed": -0.34}}, "correlation_energy_U_there,_the_second_electron's_level_less_the_first's_eV": {"r²SCAN": -0.58, "HSE06": -0.84, "DD-PBE0": -0.84, "HISS": -1.03, "HSE06, relaxed": -0.86}, "notes": ["At charge +1, in r²SCAN, the highest filled level lies over the conduction edge or within 0.6 eV of it, so in a larger cell the band may take its electrons.", "In DD-PBE0 and HISS, the other charge is the stable one after that hop."], "note_on_the_runs": "A run of rough relaxations has up to four, with the time of all and the steps of the longest.", "run_times": ["rough r²SCAN relaxations of a search, in our DFT code, 28 runs (161 to 162 atoms): 64 to 694 s each on 8 vCPUs (AMD EPYC).", "relaxations with a learned potential, and not DFT, 2 runs (161 atoms): 4 to 6 s each on one shared H100.", "r²SCAN relaxation and single point, in our DFT code, 5 runs (161 to 162 atoms): 172 to 372 s each on 8 vCPUs (AMD EPYC).", "single points in HSE06, DD-PBE0, HISS, with the search for lower states, in our DFT code, 5 runs (161 to 162 atoms): 34 to 79 s each on one H200.", "HSE06 relaxation and single point, in our DFT code, 5 runs (161 to 162 atoms): 19 to 42 s each on one H200.", "rough r²SCAN relaxations of a search, in our DFT code, 3 runs (161 atoms): 153 to 240 s each on 4 vCPUs (AMD EPYC).", "the molecule O₂ in each method, in our DFT code (2 atoms): 44 s on one H200.", "r²SCAN force constants by finite differences, in our DFT code (162 atoms): 273 s on 8 vCPUs (AMD EPYC).", "rough r²SCAN relaxations of a search, in our DFT code (162 atoms): 13 s on one H200.", "r²SCAN relaxation and single point, in our DFT code (162 atoms): 11 s on one H200.", "single points in r²SCAN, HSE06, DD-PBE0, HISS, with the search for lower states, in our DFT code (162 atoms): 113 s on one H200.", "single points in HSE06, with the search for lower states, in our DFT code (162 atoms): 45 s on one H200."]}